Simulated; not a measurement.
{"formula": "Rb2LiInH6", "space_group": "Fm-3m", "property": "refractive index and optical absorption", "method": {"name": "r²SCAN by independent particles, moved to HSE06's gap, without excitons, local fields, phonons or spin–orbit coupling", "program": "dft", "known_error": "In our tests on 54 crystals with direct gaps over 1.2 eV, it missed the refractive index measured below the gap by 3% on average, while Abbe numbers were about a quarter too high, and absorption near the edge was often only half the measured."}, "notes": ["The onsets share the error of HSE06's gap. In our tests on 150 semiconductors to which it gave 1 to 4 eV, HSE06 missed the measured gap by 0.3 eV on average, and was up to about 1 eV too narrow in ionic ones.", "The remaining notes are on the crystal's structure and ground state.", "The gap in r²SCAN is typically 20 to 30% too narrow, by our tests."], "caution": "Some of these results are doubtful; see the notes after them.", "values": {"refractive_index_at_long_wavelengths": 1.9, "electronic_permittivity": 3.6, "refractive_index_at_589_nm": 1.96, "abbe_number": null, "onset_of_direct_absorption_at_1_per_μm_eV": 4.42, "onset_above_band_gap_eV": 2.38, "onset_of_direct_absorption_at_10_per_μm_eV": 5.18, "direct_absorption_at_589_nm_per_μm": 0, "efficiency_of_an_ideal_solar_cell_0.5_μm_thick_by_direct_absorption_percent": 0.2}, "structure": {"cell": {"a": 8.329}, "sites": [["Rb", "8c", 0.25, 0.25, 0.25], ["Li", "4a", 0, 0, 0], ["In", "4b", 0.5, 0.5, 0.5], ["H", "24e", 0.2628, 0, 0]], "relaxed_in": "r²SCAN", "starting_structure": "a calculated one from the Alexandria database"}, "ground_state": {"method": "r²SCAN", "program": "dft", "energy_above_hull_meV_per_atom": 35, "magnetic_order": "none"}, "notes_on_the_results": {"notes": ["Every transition is moved up by 0.49 eV, which makes the least direct gap 2.52 eV, as in HSE06. The band gap in HSE06 is 2.04 eV, and without phonons nothing is absorbed between the two.", "The transition across r²SCAN's least direct gap, at Γ, is forbidden or nearly so: its Kane energy 2|p|²/m is under 0.01 eV. The first transition at that point whose mean Kane energy is 1 eV or more lies 2.63 eV higher.", "Direct absorption that is under 1 per μm, but can still matter in a thick piece, begins at the least direct gap of 2.52 eV.", "Up to 10 eV, the mean ε₂, smoothed by 0.1 eV, has a peak of 9.7 at 5.7 eV.", "The index rises by 0.0492 from 656 to 486 nm, for an Abbe number of 19.6, which doesn't count, since the crystal absorbs at or near those wavelengths.", "Sunlight (AM1.5G) offers 13.8 mA/cm² above the band gap of 2.04 eV, of which a film 500 nm thick on a mirror, with no reflection at its front, absorbs 0.1 by direct transitions. With only the radiative loss of a perfect absorber with that gap, a film's efficiency would be 0.2%. With so indirect a gap a real film also absorbs with a phonon's help, as silicon does, and could be far more efficient."]}, "run_times": {"this_property": ["HSE06 single point (10 atoms, 4×4×4 k-mesh): 11 s on 16 vCPUs (Intel Xeon).", "r²SCAN single point with independent-particle optics (10 atoms, 5×5×5 k-mesh, 52 bands, k·p interpolation between the k-points): 16 s on 4 vCPUs (Intel Xeon).", "r²SCAN single point with independent-particle optics (10 atoms, 5×5×5 k-mesh, 1 k-point for the optics, 15 empty bands): 6 s on 4 vCPUs (Intel Xeon).", "Together these used 4.4 vCPU-minutes."]}}